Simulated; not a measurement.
{"formula": "Y3CoSn2", "space_group": "Pnma", "property": "band gap", "method": {"name": "HSE06, without phonons or spin–orbit coupling", "program": "dft", "known_error": "In our tests HSE06 closed several narrow gaps, of up to 0.3 eV, and an optical one of 0.75 eV. A zero can also be false where the real crystal has a lower symmetry."}, "notes": ["The remaining notes are on the crystal's structure and ground state.", "r²SCAN puts the magnetic metals Cr, Fe and Co too low in energy beside many of their compounds, so one that has been made can seem unstable, most of all where that element is among its competing phases.", "r²SCAN can give a metal moments that are too large, or that the real one lacks, and can choose the wrong order."], "structure": {"cell": {"a": 12.101, "b": 4.422, "c": 11.447}, "sites": [["Y", "4c", 0.0516, 0.25, 0.1339], ["Y", "4c", 0.2334, 0.25, 0.7974], ["Y", "4c", 0.373, 0.25, 0.0588], ["Co", "4c", 0.1271, 0.25, 0.3774], ["Sn", "4c", 0.3123, 0.25, 0.4996], ["Sn", "4c", 0.4923, 0.25, 0.8187]], "relaxed_in": "r²SCAN", "starting_structure": "a calculated one from the Alexandria database"}, "values": {"band_gap_eV": 0.0}, "ground_state": {"method": "r²SCAN", "program": "dft", "energy_above_hull_meV_per_atom": 71, "band_gap_eV": 0.0, "band_gap_with_spin_orbit_eV": 0.0, "magnetic_order": "ferrimagnetic"}, "notes_on_the_results": {"notes": ["Neither spin has a gap at the Fermi level in HSE06."]}, "run_times": {"this_property": ["HSE06 single point with band energies (24 atoms, 24 k-points, bands at 8 k-points, spin-polarised): 5.0 min on 32 vCPUs (Intel Xeon).", "HSE06 single point (24 atoms, 24 k-points, spin-polarised): 2.7 min on 32 vCPUs (Intel Xeon).", "Together these used 4.1 vCPU-hours."]}}